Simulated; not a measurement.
{"formula": "Ag3IrI2F6", "space_group": "C2/m", "property": "magnetic ground state among collinear orders", "method": {"name": "r²SCAN", "program": "The DFT code, and the DFT code for spin–orbit coupling, in r²SCAN's locally collinear form", "known_error": "On oxides and halides that come out as metals without a U in our tests, it told rightly whether a magnet has a net moment or is an antiferromagnet in 25 of 44, and gave moments to 32 of 38 that have no magnetic order. Its competing phases and elements may have used any of our builds. Put on one zero, their energies agreed within 0.13 meV per atom in nine of ten, but about one magnetic run in fifty ended in another state."}, "notes": ["The moments are spins alone, and a site's is that within a sphere whose radius is about 0.4 of its atom's shortest bond. That holds only a third to three quarters of a 4d or 5d ion's spin.", "A label such as F1 counts that element's sites, in the structure's order.", "The values with spin–orbit coupling rest on a further run, with no atom moved and the spins started along c. All the others leave it out.", "Without a U, r²SCAN can turn an insulating oxide or halide with moments into a metal.", "The magnetic orders were compared without spin–orbit coupling, which is strong on Ir, and can change which is lowest.", "r²SCAN can give a metal moments that are too large, or that the real one lacks, and can choose the wrong order."], "caution": "Some of these results are doubtful; see the notes after them.", "structure": {"cell": {"a": 13.728, "b": 7.015, "c": 4.962, "beta": 89.86}, "sites": [["Ag", "2a", 0, 0, 0], ["Ag", "4f", 0.25, 0.25, 0.5], ["Ir", "2d", 0, 0.5, 0.5], ["I", "4i", 0.1916, 0, 0.1204], ["F", "4i", 0.3885, 0, 0.7212], ["F", "8j", 0.0633, 0.3016, 0.7028]], "relaxed_in": "r²SCAN", "starting_structure": "a calculated one from the Alexandria database"}, "values": {"magnetic_order": "antiferromagnetic", "kind_of_order_is_decided_in_this_method": true, "net_moment_μB_per_formula_unit": 0.0, "site_moments_μB": {"Ir": [0.75, -0.75], "F1": [0.12, -0.12], "F2": [0.07, -0.07]}, "with_spin_orbit": {"sizes_of_spin_moments_μB": {"Ir": 0.58}}, "without_it_on_the_same_k_points": {"sizes_of_spin_moments_μB": {"Ir": 0.76}}, "list_of_orders": [{"order": "the ground state's order (spins opposed in none of the Ir–Ir pairs at 4.96 Å and all at 7.71 Å)", "energy_meV_per_magnetic_atom": -9.8}, {"order": "spins opposed in all of the Ir–Ir pairs at 4.96 Å and all at 7.71 Å", "energy_meV_per_magnetic_atom": -9.1}, {"order": "spins opposed in all of the Ir–Ir pairs at 4.96 Å and half at 7.71 Å", "energy_meV_per_magnetic_atom": -6.0}, {"order": "spins opposed in all of the Ir–Ir pairs at 4.96 Å and none at 7.71 Å", "energy_meV_per_magnetic_atom": -3.2}, {"order": "parallel spins", "energy_meV_per_magnetic_atom": 0}]}, "ground_state": {"method": "r²SCAN", "program": "The DFT code, and the DFT code for spin–orbit coupling, in r²SCAN's locally collinear form", "energy_above_hull_meV_per_atom": 0}, "notes_on_the_results": {"notes": ["By their coarse meshes of k-points, the list's energies can be several meV off.", "Spins are parallel out to 7.01 Å, and opposed in all of the Ir–Ir pairs at 7.71 Å and in none at 8.59 Å. The spins form alternating (100) layers, 6.9 Å apart.", "This is the lowest state found from 13 collinear starts. The list's distances and energies, per Ir, are from rougher runs with fewer k-points, on the structure relaxed from parallel spins. With the two compared states relaxed and with the full k-points, this state lies 9.7 meV per Ir below parallel spins. The list leaves out the state without moments, which lies at +392.", "The run with the coupling was started afresh, and also from larger moments. The starts ended within 0.1 meV per atom of each other, and the first is given. The spins' common axis was held where it started, and another may be lower in energy.", "With spin–orbit coupling, Ir's spin density can point many ways within each atom, and r²SCAN has no unique form for that. The run with it takes the locally collinear form, which follows the spin's direction at each point. The gap and Ir's spin can depend strongly on that choice, and on the code. The projected form, which is the DFT code's default and takes only the spin along one axis, tends to give narrower gaps, and the multicollinear form wider ones. None is known to be the most accurate.", "The integral of the spin density's size, whatever its direction, is 1.53 μB per formula unit with the coupling and 1.85 without it."]}}